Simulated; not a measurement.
{"formula": "AuIrS2", "space_group": "R-3m", "property": "Mössbauer parameters", "of": {"nucleus": "193Ir"}, "method": {"name": "r²SCAN", "program": "dft", "known_error": "These runs use's own PAW data, which differ from the ground state's."}, "notes": ["Spin–orbit coupling is left out, which can move the gradients at and beside Au and Ir. In our tests it moved some heavy elements' by next to nothing, and Bi's in Bi₂Se₃ by over half.", "The remaining notes are on the crystal's structure and ground state.", "The gap in r²SCAN is typically 20 to 30% too narrow, by our tests."], "structure": {"cell": {"a": 3.582, "c": 20.759}, "sites": [["Au", "3a", 0, 0, 0], ["Ir", "3b", 0, 0, 0.5], ["S", "6c", 0, 0, 0.1109]], "relaxed_in": "r²SCAN", "starting_structure": "a calculated one from the Open Quantum Materials Database"}, "values": {"sites": {"Ir": {"isomer_shift_mm_per_s": -0.42, "quadrupole_splitting_mm_per_s": 2.24, "Vzz_1e21_V_per_m2": 14.6, "asymmetry": 0, "Vzz_axis": "along c"}}}, "ground_state": {"method": "r²SCAN", "program": "dft", "energy_above_hull_meV_per_atom": 0, "magnetic_order": "none"}, "notes_on_the_results": {"notes": ["The parameters are for atoms at rest. Velocities are for the γ ray of 73 keV. The splitting has the sign of eQVzz, for the ground level's tabulated quadrupole moment Q of +751 mb (Stone, IAEA, INDC(NDS)-0833, 2021).", "By Löwdin's projections in the DFT code, Ir's d orbitals hold 7.86 electrons, and dxy + dx²−y² − (dxz + dyz)/2 − dz² is −0.03, with z along the axis of Vzz. These counts move charge from anions to cations, so they compare only between sites with like neighbours, and to about 0.03 electron. A positive imbalance makes Vzz more positive, but uneven p orbitals, which aren't counted, often outweigh it.", "The isomer shift is against Ir metal, from the density at the nucleus by a straight line that is fitted to the measured shifts of 7 sites. So few sites make the known error itself unsure, and five of them are complex ions, which we calculated in salts of our own choice."]}, "run_times": {"this_property": ["r²SCAN single point with electric field gradients (4 atoms, 578 k-points): 9 s on 4 vCPUs (Intel Xeon).", "r²SCAN single point (4 atoms, 578 k-points): 5 s on 4 vCPUs (AMD EPYC).", "Together these used 56 vCPU-seconds."]}}